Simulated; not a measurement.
{"formula": "HfTiRu2", "space_group": "Fm-3m", "property": "plasma frequency and Fermi velocity", "method": {"name": "r²SCAN", "program": "The DFT code and BoltzTraP2 26.3.1", "known_error": "In our tests on 28 metals, its plasma frequencies missed the measured ones by 13% in the median and were mostly too high, most of all in the magnets Fe and FeSn, at 1.7 and 2.6 times the measured."}, "notes": ["BoltzTraP2 interpolated the bands from 13728 irreducible k-points. The sums over the Fermi surface are at 300 K, without spin–orbit coupling. The plasma frequency is Drude's, unscreened. All electrons are taken to have one mean free path λ, which isn't calculated. Correlations that make electrons heavier are left out."], "structure": {"cell": {"a": 6.305}, "sites": [["Hf", "4a", 0, 0, 0], ["Ti", "4b", 0.5, 0.5, 0.5], ["Ru", "8c", 0.25, 0.25, 0.25]], "relaxed_in": "r²SCAN", "starting_structure": "a calculated one from the Alexandria database"}, "values": {"plasma_frequency_eV": 3.19, "rms_fermi_velocity_1e5_m_per_s": 6.41, "resistivity_times_mean_free_path_1e-16_ohm_m2": 32.9}, "ground_state": {"method": "r²SCAN", "program": "dft", "energy_above_hull_meV_per_atom": 35, "magnetic_order": "none"}, "notes_on_the_results": {"notes": ["On their own k-mesh, these sums have 0.15 states per eV and atom at the Fermi level."]}, "run_times": {"this_property": ["r²SCAN single point with band energies, 10 runs (4 atoms, 9×9×9 k-mesh): from 6 s (bands at 56 k-points) to 11 s (bands at 320 k-points) on 4 vCPUs (AMD EPYC), summing to 94 s.", "r²SCAN single point with band energies, 9 runs (4 atoms, 9×9×9 k-mesh): from 9 s (bands at 1,771 k-points) to 15 s (bands at 2,288 k-points) on 16 vCPUs (AMD EPYC), summing to 1.8 min.", "BoltzTraP2, band interpolation and Boltzmann transport, 5 runs (4 atoms, 4 bands): from 8 s (120 irreducible k-points) to 44 s (1,771 irreducible k-points) on 4 vCPUs (Intel Xeon), summing to 85 s.", "BoltzTraP2, band interpolation and Boltzmann transport, 2 runs (4 atoms, 4 bands): 5.6 min (4,960 irreducible k-points) and 34 min (13,728 irreducible k-points) on 32 vCPUs.", "Together these used 22 vCPU-hours."]}}